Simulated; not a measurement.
{"formula": "Ag2Ti4O9", "space_group": "C2/m", "property": "point defect", "of": {"defect": "Nb on Ti's site", "site": ["Ti", "4i", 0.3853, 0, 0.1445]}, "method": {"name": "HSE06 supercell at one k-point, with the atoms held where r²SCAN left them after a search in PBEsol, and corrected for its size", "program": "VASP 6.6.1, with our DFT code for the band gap and the permittivities, and pydefect 0.10.1 for the correction", "known_error": "Twenty donors' levels were 0.13 eV from measured ones on average, but the eight deeper than 0.1 eV were 0.3 off and the worst 1.2."}, "notes": ["Where Nb has a partly filled d or f shell, its levels are less sure, since its structures and spins are r²SCAN's, and a hybrid too can misplace such a shell.", "Only the nearest neighbours are listed, so longer bonds may be left out.", "In such a compound of Ti, HSE06's gap may be too wide as well as too narrow, and the levels' depths err with it.", "The remaining notes are on the crystal's structure and ground state.", "r²SCAN puts Cu's and Ag's filled d levels too high, so such a compound's gap is typically 0.8 to 1.5 eV too narrow, and can close."], "caution": "Some of these results are doubtful; see the notes after them.", "values": {"host_band_gap_eV": 3.17, "stable_charges": [1, 0], "further_charges_may_be_stable": true, "transition_levels": [{"charges": "+1/0", "above_valence_band_eV": 2.59, "below_conduction_band_eV": 0.58}]}, "structure": {"cell": {"a": 17.57, "b": 3.721, "c": 12.132, "beta": 110.14}, "sites": [["Ag", "4i", 0.0187, 0, 0.3801], ["Ag", "4i", 0.0597, 0, 0.1585], ["Ti", "4i", 0.2564, 0, 0.8363], ["Ti", "4i", 0.3017, 0, 0.6086], ["Ti", "4i", 0.3454, 0, 0.3821], ["Ti", "4i", 0.3853, 0, 0.1445], ["O", "4i", 0.1439, 0, 0.8436], ["O", "4i", 0.1873, 0, 0.6332], ["O", "4i", 0.229, 0, 0.4209], ["O", "4i", 0.2709, 0, 0.2057], ["O", "4i", 0.3188, 0, 0.9817], ["O", "4i", 0.3437, 0, 0.7665], ["O", "4i", 0.3881, 0, 0.5509], ["O", "4i", 0.4306, 0, 0.3354], ["O", "4i", 0.4813, 0, 0.1366]], "relaxed_in": "r²SCAN", "starting_structure": "a calculated one from the Materials Cloud three-dimensional crystals database, as copied in the data set Massive Atomic Diversity"}, "ground_state": {"method": "r²SCAN", "program": "our DFT code", "energy_above_hull_meV_per_atom": 20, "magnetic_order": "none"}, "notes_on_the_results": {"notes": ["Charges from +1 to −1 were calculated, in a supercell of 90 atoms whose images lie 10.4 Å apart. There, at one mean-value k-point, away from Γ, VASP relaxed ten defect structures with PBEsol, and then, with r²SCAN, the best at each charge that the defect held. A relaxation stops, often at its first step in the second functional, once it is predicted to gain under 4 meV more in the first or 8 meV in the second, and that gain is counted. One that runs out of steps may have up to 50 meV left. The size correction (after Kumagai and Oba) uses a static permittivity of 14 to 24 by axis. Of three sites it is on the one that is lowest at a charge of +1, by 0.69 and 0.74 eV in PBEsol. Its other charges were started only there, and on another site its levels may differ. Of the four sites that Ti has, only three were calculated.", "VASP then ran HSE06 on two of the defect's structures and on the perfect cell, with the atoms held. Those are the states that were stable in r²SCAN or might become so, and the hybrid hasn't tested any other charge. The valence-band top is the perfect cell's highest level, moved by r²SCAN's step from its k-point to the true top, and the gap of 3.2 eV is HSE06's by our DFT code.", "As the Fermi level rises through the gap, the defect's charge goes from +1 to 0. (+1/0) lies 2.59 eV above the valence-band top and 0.58 eV below the conduction-band bottom. No negative state was found to be stable in the gap (but no starting structure put a second electron into the first one's distortion).", "Counting from the valence-band top, the study from r²SCAN's energies, in the same gap, has (+1/0) at 2.71 eV. That study's energy at a charge of 0 isn't plain r²SCAN's, whose self-interaction tends to spread a carrier. The trapped electron's energy is taken from its orbital, as calculated in the same structure without that carrier.", "At a charge of +1, it has 5 O at 1.81 to 2.17 Å, where Ti had 5 O at 1.72 to 2.17 Å. At a charge of 0, with one unpaired electron and 83% of the atoms' spin on one Ti, it has 5 O at 1.81 to 2.13 Å, where Ti had 5 O at 1.72 to 2.17 Å.", "At a charge of 0, HSE06 leaves a force of 1.0 eV/Å, net of any in the perfect cell, on an atom, so that state might gain up to some tenths of an eV by relaxing. With self-interaction taken out, the study in r²SCAN traps an electron 0.47 eV from the conduction-band bottom, at a charge of 0. Methods can differ by half an eV or more on such a carrier, even on one structure."]}, "run_times": {"this_property": ["Our DFT code, r²SCAN single point (30 atoms, 36 k-points): 19 s on 4 vCPUs (Intel Xeon).", "Our DFT code, HSE06 single point with band energies (30 atoms, 36 k-points, bands at 2 k-points): 6.9 min on 16 vCPUs (Intel Xeon).", "Our DFT code, r²SCAN single point with band energies (30 atoms, 60 k-points, bands at 4 k-points): 11 s on 16 vCPUs (Intel Xeon).", "Our DFT code, r²SCAN DFPT Γ-point phonons, permittivity and Born charges with their ground state (30 atoms, 60 k-points, 80-point k-mesh for the field's response in a reduced basis): 2.3 h on 16 vCPUs (AMD EPYC).", "pydefect, finite-size charge corrections, 18 runs: 2 to 4 s each on 4 vCPUs, summing to 42 s.", "Its runs, timed or not, include those on the perfect crystal, and the semilocal search for the defect's structures."]}}